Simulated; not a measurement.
{"formula": "MgCN2", "space_group": "P6_3/mmc", "property": "point defect", "of": {"defect": "Co on Mg's site"}, "method": {"name": "r²SCAN supercell at one k-point, searched from several starting structures in PBEsol, corrected for its size, and set against HSE06's band edges", "program": "VASP 6.6.1, with our DFT code for the band edges and the permittivity, and pydefect 0.10.1 for the correction", "known_error": "Twenty-nine levels of Ti to Cu, nearly all in tetrahedral semiconductors, were 0.2 eV from measured ones on average, but both in gaps of over 3.5 eV were 0.8 too high; formation energies were 0.5 eV off for Schottky and Frenkel pairs, nearly all in halides, and a like calculation of neutral oxygen vacancies was 0.8 eV off."}, "notes": ["Charges from +3 to −1 were calculated, in a supercell of 72 atoms whose images lie 9.8 Å apart. There, at one mean-value k-point, away from Γ, VASP relaxed 21 defect structures with PBEsol, and then, with r²SCAN, the best at each charge that the defect held. A relaxation stops, often at its first step in the second functional, once it is predicted to gain under 4 meV more in the first or 8 meV in the second, and that gain is counted. One that runs out of steps may have up to 50 meV left. The size correction (after Kumagai and Oba) uses a static permittivity of 6.0 to 12.1 by axis.", "Only the nearest neighbours are listed, so longer bonds may be left out.", "The remaining notes are on the crystal's structure and ground state.", "The gap in r²SCAN is typically 20 to 30% too narrow, by our tests."], "caution": "Some of these results are doubtful; see the notes after them.", "structure": {"cell": {"a": 3.263, "c": 9.421}, "sites": [["Mg", "2a", 0, 0, 0], ["C", "2c", "1/3", "2/3", 0.25], ["N", "4f", "1/3", "2/3", 0.1202]], "relaxed_in": "r²SCAN", "starting_structure": "a calculated one from the Alexandria database"}, "values": {"stable_charges": null, "transition_levels": null, "formation_energy_with_fermi_level_at_valence_band_top_eV": null, "formation_energy_with_fermi_level_in_mid_gap_eV": null}, "ground_state": {"method": "r²SCAN", "program": "our DFT code", "energy_above_hull_meV_per_atom": 0, "magnetic_order": "none"}, "notes_on_the_results": {"notes": ["The band edges are HSE06's, by our DFT code, 5.0 eV apart. Aligned by the mean electrostatic potential, HSE06's valence-band top lies 0.53 eV below r²SCAN's, and its conduction-band bottom 0.26 eV above r²SCAN's, whose gap is 4.18 eV with the supercell's settings. Unless it is said below, a deep level stays put while those edges move, so its depth changes by that edge's shift.", "The defect's levels aren't settled, since at a charge of +3 a run didn't finish or didn't settle.", "The study goes on without counting those runs of the defect, so none of the numbers below is settled. That leaves no calculated state at a charge of +3, though one there may be stable. It may lie far lower, so any formation energy below may be far too high, and any charge beyond those that were calculated is a guess. As the Fermi level rises through the gap, the defect's charge goes from +1 to 0, then −1. (+1/0) lies 1.14 eV above the valence-band top and 3.83 eV below the conduction-band bottom. (0/−1) lies 3.31 eV above the valence-band top and 1.66 eV below the conduction-band bottom.", "At a charge of +1, it has 6 N at 2.04 Å, where Mg had 6 N at 2.20 Å. At a charge of 0, with three unpaired electrons and 91% of the atoms' spin on one Co, it has 6 N at 2.18 to 2.21 Å, where Mg had 6 N at 2.20 Å. At a charge of −1, with two unpaired electrons and 94% of the atoms' spin on one Co, it has 6 N at 2.25 Å, where Mg had 6 N at 2.20 Å.", "Formation energy, not settled: 2.55 eV with the Fermi level in mid-gap (1.41 eV at the valence-band top and 0.89 eV at the conduction-band bottom), under the conditions of growth that favour the defect most, with chemical potentials, counted from the elements at 0 K, of 0.00 eV for Co and −0.95 eV for Mg, in equilibrium with elemental C, elemental Co and N₂ gas at 1000 K and 1 bar.", "At a charge of −1 the defect can capture a hole from the valence-band top, which frees 3.31 eV. Its luminescence isn't settled, since its levels aren't, so these numbers are only for information. The atoms then move, by 0.9 amu^½ Å in mass-weighted distance, and give 0.67 eV to phonons, so the emission peaks at 2.64 eV. Of that relaxation, 0.40 eV is the correction for the cell's size, mostly for the ions' polarisation beyond it. The motion and its forces are only those within the cell. By the forces that set off that motion, the phonons' mean energy is 111 meV, and so the Huang–Rhys factor is 6.1. That makes the band 0.64 eV wide at half its height in the cold, and 0.65 eV at 300 K. The two states' parabolas cross 2.6 eV up, which is the classical barrier to capture without light. Any error in HSE06's gap passes into these energies.", "At a charge of +3 at least one starting structure didn't settle, or rearranged the whole cell, and is left out. Where Co has a partly filled d or f shell, its levels are less sure, since r²SCAN misplaces such a shell.", "Another form of this crystal is 1 meV per atom lower, so this one may be unstable to a distortion that this supercell can't hold."]}, "run_times": {"this_property": ["Our DFT code, r²SCAN single point (8 atoms, 147 k-points): 5 s on 4 vCPUs (AMD EPYC).", "Our DFT code, HSE06 single point (8 atoms, 72 k-points): 5 s on 16 vCPUs (Intel Xeon).", "Our DFT code, r²SCAN single point with band energies (8 atoms, 243 k-points, bands at 4 k-points): 3 s on 4 vCPUs (AMD EPYC).", "Our DFT code, r²SCAN DFPT Γ-point phonons, permittivity and Born charges with their ground state (8 atoms, 147 k-points, further k-points of its own for the field's response): 25 s on 4 vCPUs (AMD EPYC).", "pydefect, finite-size charge corrections, 23 runs: 2 to 3 s each on 4 vCPUs (AMD EPYC), summing to 48 s.", "Its runs, timed or not, include those on the perfect crystal, and any on an element, but not those behind its hull of competing phases."]}}